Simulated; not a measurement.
{"material": "amorphous Y₀.₉Nb₀.₁O₀.₉₇N₀.₄₂ on GaN", "family": "amorphous insulators on GaN and silicon carbide", "design": {"channel": "GaN", "host": "Y", "guest": "Nb", "share": 0.1, "nitrogen": 0.3}, "what": "one periodic stack of partly crystallised Y₀.₉Nb₀.₁O₀.₉₇N₀.₄₂ and GaN(0001), with two interfaces", "formula": "Ga120Nb4Y38H18N140O46", "method": "Quenched from the melt with the learned potential PET-MAD, and partly relaxed in r²SCAN with the channel's inner planes held. The barriers use this stack's line-up, HSE06 edges for the channel, and dielectric-dependent PBE0 edges for the vibrating glass. The channel is two mirrored halves, whose backs are capped with hydrogen and face each other across a gap.", "check_against_measurements": {"summary": "Barriers for holes were compared with 18 photoemission values from three groups, mostly of simple oxides on GaN. A change of insulator within one group's values was 0.63 eV off, against 1.03 eV for predicting no change, but among the metal oxides alone it was hardly better than predicting no change. Barriers for electrons failed the same check (1.6 eV off, no better than no change), and oxynitrides, the interface's own dipole and the other properties are unchecked.", "properties": {"barrier for holes": {"bar": "missed, with an error in a change of 0.63 eV, where 0.5 was allowed and predicting no change gives 1.03", "least_change_taken_as_resolved": "0.65 eV"}}, "failed": {"barrier for electrons": "an error in a change of 1.63 eV, against a bar of 0.50 and 1.60 for predicting no change"}}, "known_limit": "Against 12 measured cases on GaN and SiC, ten of this method's conduction edges were within about 0.8 eV, as often high as low. MgO's was about 3 eV too low, and that of an oxide of Al and Ti 1.5 eV too high. So a change in the barrier for electrons between insulators was no better than predicting none.", "caveats": ["By our own rule, a cell is partly crystallised if its cations' strongest Bragg peak is over half a perfect crystal's. Glassy ones have 0.15 to 0.4 of it, and some lie between.", "The hybrid's gaps of these glasses can miss those of real films by about 2 eV either way. Silica's is 9.9 eV against a measured 8.9 (Afanas'ev and Stesmans, 2000), and MgO's barriers on GaN are 2.3 eV for holes and 0.1 for electrons, against a measured 1.2 and 2.8 (Supardan and colleagues, 2019)."], "quench_ps": 13.8, "partly_crystallised": true, "strongest_bragg_peak_of_the_cations": 0.583, "barriers_ev": {"electrons": 1.011, "holes": -0.199}, "r2scan_gap_at_one_k_point_ev": 0.01, "largest_force_left_ev_angstrom": 0.281, "structure_from_learned_potential": {"lattice_angstrom": [[9.567, 5.524, 0.0], [-9.567, 5.524, 0.0], [0.0, 0.0, 45.912]], "sites_fractional": [["Ga", 0.0059, 0.503, 0.6157], ["Ga", 0.1688, 0.8347, 0.615], ["Ga", 0.9987, 0.9952, 0.6138], ["Ga", 0.1758, 0.3187, 0.611], ["Ga", 0.3293, 0.6611, 0.6119], ["Ga", 0.3299, 0.186, 0.6115], ["Ga", 0.4999, 0.5078, 0.6123], ["Ga", 0.6733, 0.8433, 0.6114], ["Ga", 0.499, 0.001, 0.6023], ["Ga", 0.6637, 0.3292, 0.6089], ["Ga", 0.8326, 0.6631, 0.602], ["Ga", 0.8377, 0.1727, 0.6129], ["N", 0.169, 0.6714, 0.599], ["N", 0.3325, 0.0084, 0.6006], ["N", 0.1561, 0.1522, 0.594], ["N", 0.3326, 0.4987, 0.5974], ["N", 0.4976, 0.8305, 0.5977], ["N", 0.5024, 0.3432, 0.5968], ["N", 0.6679, 0.6722, 0.5974], ["N", 0.8375, 0.0056, 0.5977], ["N", 0.6695, 0.1655, 0.5955], ["N", 0.8356, 0.4957, 0.5975], ["N", 0.0031, 0.8303, 0.5977], ["N", 0.01, 0.3374, 0.5996], ["Ga", 0.1663, 0.6669, 0.5556], ["Ga", 0.3302, 0.0011, 0.5544], ["Ga", 0.1646, 0.1652, 0.5531], ["Ga", 0.3326, 0.4992, 0.5545], ["Ga", 0.4995, 0.8305, 0.5537], ["Ga", 0.4997, 0.3347, 0.5543], ["Ga", 0.6644, 0.6669, 0.5535], ["Ga", 0.8353, 0.0019, 0.5551], ["Ga", 0.6696, 0.168, 0.5529], ["Ga", 0.8346, 0.4976, 0.5537], ["Ga", 0.003, 0.8363, 0.554], ["Ga", 0.002, 0.3341, 0.5558], ["N", 0.0, 0.5, 0.5406], ["N", 0.1667, 0.8333, 0.5406], ["N", 0.0, 0.0, 0.5406], ["N", 0.1667, 0.3333, 0.5406], ["N", 0.3333, 0.6667, 0.5406], ["N", 0.3333, 0.1667, 0.5406], ["N", 0.5, 0.5, 0.5406], ["N", 0.6667, 0.8333, 0.5406], ["N", 0.5, 0.0, 0.5406], ["N", 0.6667, 0.3333, 0.5406], ["N", 0.8333, 0.6667, 0.5406], ["N", 0.8333, 0.1667, 0.5406], ["Ga", 0.0, 0.5, 0.498], ["Ga", 0.1667, 0.8333, 0.498], ["Ga", 0.0, 0.0, 0.498], ["Ga", 0.1667, 0.3333, 0.498], ["Ga", 0.3333, 0.6667, 0.498], ["Ga", 0.3333, 0.1667, 0.498], ["Ga", 0.5, 0.5, 0.498], ["Ga", 0.6667, 0.8333, 0.498], ["Ga", 0.5, 0.0, 0.498], ["Ga", 0.6667, 0.3333, 0.498], ["Ga", 0.8333, 0.6667, 0.498], ["Ga", 0.8333, 0.1667, 0.498], ["N", 0.1667, 0.6667, 0.484], ["N", 0.3333, 1.0, 0.484], ["N", 0.1667, 0.1667, 0.484], ["N", 0.3333, 0.5, 0.484], ["N", 0.5, 0.8333, 0.484], ["N", 0.5, 0.3333, 0.484], ["N", 0.6667, 0.6667, 0.484], ["N", 0.8333, 1.0, 0.484], ["N", 0.6667, 0.1667, 0.484], ["N", 0.8333, 0.5, 0.484], ["N", 0.0, 0.8333, 0.484], ["N", 1.0, 0.3333, 0.484], ["Ga", 0.1667, 0.6667, 0.4414], ["Ga", 0.3333, 1.0, 0.4414], ["Ga", 0.1667, 0.1667, 0.4414], ["Ga", 0.3333, 0.5, 0.4414], ["Ga", 0.5, 0.8333, 0.4414], ["Ga", 0.5, 0.3333, 0.4414], ["Ga", 0.6667, 0.6667, 0.4414], ["Ga", 0.8333, 1.0, 0.4414], ["Ga", 0.6667, 0.1667, 0.4414], ["Ga", 0.8333, 0.5, 0.4414], ["Ga", 0.0, 0.8333, 0.4414], ["Ga", 1.0, 0.3333, 0.4414], ["N", 0.0, 0.5, 0.4275], ["N", 0.1667, 0.8333, 0.4275], ["N", 0.0, 0.0, 0.4275], ["N", 0.1667, 0.3333, 0.4275], ["N", 0.3333, 0.6667, 0.4275], ["N", 0.3333, 0.1667, 0.4275], ["N", 0.5, 0.5, 0.4275], ["N", 0.6667, 0.8333, 0.4275], ["N", 0.5, 0.0, 0.4275], ["N", 0.6667, 0.3333, 0.4275], ["N", 0.8333, 0.6667, 0.4275], ["N", 0.8333, 0.1667, 0.4275], ["Ga", 0.0, 0.5, 0.3848], ["Ga", 0.1667, 0.8333, 0.3848], ["Ga", 0.0, 0.0, 0.3848], ["Ga", 0.1667, 0.3333, 0.3848], ["Ga", 0.3333, 0.6667, 0.3848], ["Ga", 0.3333, 0.1667, 0.3848], ["Ga", 0.5, 0.5, 0.3848], ["Ga", 0.6667, 0.8333, 0.3848], ["Ga", 0.5, 0.0, 0.3848], ["Ga", 0.6667, 0.3333, 0.3848], ["Ga", 0.8333, 0.6667, 0.3848], ["Ga", 0.8333, 0.1667, 0.3848], ["N", 0.1667, 0.6667, 0.3709], ["N", 0.3333, 1.0, 0.3709], ["N", 0.1667, 0.1667, 0.3709], ["N", 0.3333, 0.5, 0.3709], ["N", 0.5, 0.8333, 0.3709], ["N", 0.5, 0.3333, 0.3709], ["N", 0.6667, 0.6667, 0.3709], ["N", 0.8333, 1.0, 0.3709], ["N", 0.6667, 0.1667, 0.3709], ["N", 0.8333, 0.5, 0.3709], ["N", 0.0, 0.8333, 0.3709], ["N", 1.0, 0.3333, 0.3709], ["H", 0.3333, 1.0, 0.3487], ["H", 0.1667, 0.1667, 0.3487], ["H", 0.3333, 0.5, 0.3487], ["H", 0.5, 0.8333, 0.3487], ["H", 0.6667, 0.6667, 0.3487], ["H", 0.6667, 0.1667, 0.3487], ["H", 0.8333, 0.5, 0.3487], ["H", 0.0, 0.8333, 0.3487], ["H", 1.0, 0.3333, 0.3487], ["Ga", 0.0034, 0.5124, 0.0018], ["Ga", 0.1694, 0.8419, 0.0077], ["Ga", 0.0077, 0.9976, 0.9997], ["Ga", 0.1516, 0.3231, 0.9974], ["Ga", 0.3383, 0.6656, 0.009], ["Ga", 0.3413, 0.1871, 0.9961], ["Ga", 0.5072, 0.5028, 0.9982], ["Ga", 0.6732, 0.8493, 1.0], ["Ga", 0.4795, 0.9915, 0.9958], ["Ga", 0.6737, 0.3266, 0.9967], ["Ga", 0.8277, 0.6633, 0.0007], ["Ga", 0.8286, 0.1692, 0.0058], ["N", 0.1748, 0.6754, 0.0163], ["N", 0.3318, 0.0131, 0.0141], ["N", 0.1673, 0.1696, 0.0132], ["N", 0.3285, 0.4919, 0.0113], ["N", 0.5008, 0.8376, 0.0139], ["N", 0.513, 0.3414, 0.0133], ["N", 0.6668, 0.6766, 0.0132], ["N", 0.844, 0.008, 0.0141], ["N", 0.654, 0.1529, 0.0138], ["N", 0.8323, 0.4999, 0.0142], ["N", 0.9958, 0.8273, 0.0156], ["N", 0.9971, 0.339, 0.0137], ["Ga", 0.166, 0.6668, 0.0592], ["Ga", 0.336, 0.0045, 0.057], ["Ga", 0.1678, 0.1667, 0.0558], ["Ga", 0.3331, 0.4957, 0.0568], ["Ga", 0.5028, 0.8372, 0.0573], ["Ga", 0.5021, 0.3339, 0.0556], ["Ga", 0.6664, 0.6675, 0.0562], ["Ga", 0.8352, 0.0001, 0.0573], ["Ga", 0.6636, 0.1657, 0.0567], ["Ga", 0.8315, 0.4991, 0.0565], ["Ga", 0.9977, 0.8324, 0.0581], ["Ga", 0.001, 0.3345, 0.0573], ["N", 0.0, 0.5, 0.0705], ["N", 0.1667, 0.8333, 0.0705], ["N", 0.0, 0.0, 0.0705], ["N", 0.1667, 0.3333, 0.0705], ["N", 0.3333, 0.6667, 0.0705], ["N", 0.3333, 0.1667, 0.0705], ["N", 0.5, 0.5, 0.0705], ["N", 0.6667, 0.8333, 0.0705], ["N", 0.5, 0.0, 0.0705], ["N", 0.6667, 0.3333, 0.0705], ["N", 0.8333, 0.6667, 0.0705], ["N", 0.8333, 0.1667, 0.0705], ["Ga", 0.0, 0.5, 0.1131], ["Ga", 0.1667, 0.8333, 0.1131], ["Ga", 0.0, 0.0, 0.1131], ["Ga", 0.1667, 0.3333, 0.1131], ["Ga", 0.3333, 0.6667, 0.1131], ["Ga", 0.3333, 0.1667, 0.1131], ["Ga", 0.5, 0.5, 0.1131], ["Ga", 0.6667, 0.8333, 0.1131], ["Ga", 0.5, 0.0, 0.1131], ["Ga", 0.6667, 0.3333, 0.1131], ["Ga", 0.8333, 0.6667, 0.1131], ["Ga", 0.8333, 0.1667, 0.1131], ["N", 0.1667, 0.6667, 0.1271], ["N", 0.3333, 1.0, 0.1271], ["N", 0.1667, 0.1667, 0.1271], ["N", 0.3333, 0.5, 0.1271], ["N", 0.5, 0.8333, 0.1271], ["N", 0.5, 0.3333, 0.1271], ["N", 0.6667, 0.6667, 0.1271], ["N", 0.8333, 1.0, 0.1271], ["N", 0.6667, 0.1667, 0.1271], ["N", 0.8333, 0.5, 0.1271], ["N", 0.0, 0.8333, 0.1271], ["N", 1.0, 0.3333, 0.1271], ["Ga", 0.1667, 0.6667, 0.1697], ["Ga", 0.3333, 1.0, 0.1697], ["Ga", 0.1667, 0.1667, 0.1697], ["Ga", 0.3333, 0.5, 0.1697], ["Ga", 0.5, 0.8333, 0.1697], ["Ga", 0.5, 0.3333, 0.1697], ["Ga", 0.6667, 0.6667, 0.1697], ["Ga", 0.8333, 1.0, 0.1697], ["Ga", 0.6667, 0.1667, 0.1697], ["Ga", 0.8333, 0.5, 0.1697], ["Ga", 0.0, 0.8333, 0.1697], ["Ga", 1.0, 0.3333, 0.1697], ["N", 0.0, 0.5, 0.1836], ["N", 0.1667, 0.8333, 0.1836], ["N", 0.0, 0.0, 0.1836], ["N", 0.1667, 0.3333, 0.1836], ["N", 0.3333, 0.6667, 0.1836], ["N", 0.3333, 0.1667, 0.1836], ["N", 0.5, 0.5, 0.1836], ["N", 0.6667, 0.8333, 0.1836], ["N", 0.5, 0.0, 0.1836], ["N", 0.6667, 0.3333, 0.1836], ["N", 0.8333, 0.6667, 0.1836], ["N", 0.8333, 0.1667, 0.1836], ["Ga", 0.0, 0.5, 0.2263], ["Ga", 0.1667, 0.8333, 0.2263], ["Ga", 0.0, 0.0, 0.2263], ["Ga", 0.1667, 0.3333, 0.2263], ["Ga", 0.3333, 0.6667, 0.2263], ["Ga", 0.3333, 0.1667, 0.2263], ["Ga", 0.5, 0.5, 0.2263], ["Ga", 0.6667, 0.8333, 0.2263], ["Ga", 0.5, 0.0, 0.2263], ["Ga", 0.6667, 0.3333, 0.2263], ["Ga", 0.8333, 0.6667, 0.2263], ["Ga", 0.8333, 0.1667, 0.2263], ["N", 0.1667, 0.6667, 0.2402], ["N", 0.3333, 1.0, 0.2402], ["N", 0.1667, 0.1667, 0.2402], ["N", 0.3333, 0.5, 0.2402], ["N", 0.5, 0.8333, 0.2402], ["N", 0.5, 0.3333, 0.2402], ["N", 0.6667, 0.6667, 0.2402], ["N", 0.8333, 1.0, 0.2402], ["N", 0.6667, 0.1667, 0.2402], ["N", 0.8333, 0.5, 0.2402], ["N", 0.0, 0.8333, 0.2402], ["N", 1.0, 0.3333, 0.2402], ["H", 0.3333, 1.0, 0.2624], ["H", 0.1667, 0.1667, 0.2624], ["H", 0.3333, 0.5, 0.2624], ["H", 0.5, 0.8333, 0.2624], ["H", 0.6667, 0.6667, 0.2624], ["H", 0.6667, 0.1667, 0.2624], ["H", 0.8333, 0.5, 0.2624], ["H", 0.0, 0.8333, 0.2624], ["H", 1.0, 0.3333, 0.2624], ["O", 0.7685, 0.3372, 0.7771], ["Y", 0.2206, 0.2271, 0.7989], ["Y", 0.0599, 0.6412, 0.8775], ["N", 0.7214, 0.3003, 0.9579], ["O", 0.7188, 0.7816, 0.851], ["N", 0.6765, 0.8647, 0.653], ["N", 0.3695, 0.1382, 0.7834], ["O", 0.1775, 0.8143, 0.8008], ["Y", 0.8056, 0.5036, 0.7367], ["Y", 0.9813, 0.0891, 0.9268], ["N", 0.8253, 0.5292, 0.8987], ["O", 0.9689, 0.2628, 0.763], ["N", 0.0103, 0.5273, 0.6567], ["Y", 0.785, 0.8136, 0.7455], ["Y", 0.0718, 0.3293, 0.8703], ["Y", 0.3308, 0.0824, 0.9289], ["O", 0.243, 0.3546, 0.7585], ["Y", 0.2647, 0.4147, 0.6762], ["O", 0.5732, 0.4079, 0.7509], ["O", 0.5353, 0.2056, 0.8386], ["N", 0.9929, 0.9626, 0.6545], ["Y", 0.7585, 0.1711, 0.744], ["O", 0.0075, 0.5331, 0.7155], ["N", 0.8237, 0.1906, 0.6541], ["Y", 0.9307, 0.3183, 0.8067], ["O", 0.2891, 0.3897, 0.8872], ["O", 0.3927, 0.6435, 0.9339], ["O", 0.5181, 0.2493, 0.8999], ["Y", 0.0659, 0.1583, 0.737], ["O", 0.166, 0.0945, 0.9072], ["Nb", 0.5288, 0.7335, 0.6739], ["O", 0.5346, 0.0476, 0.7416], ["Y", 0.5594, 0.3973, 0.6755], ["N", 0.864, 0.8468, 0.9092], ["O", 0.0991, 0.299, 0.957], ["O", 0.5158, 0.5553, 0.6534], ["Y", 0.1251, 0.4777, 0.7455], ["Nb", 0.7589, 0.6324, 0.8722], ["O", 0.6019, 0.7199, 0.7101], ["O", 0.8128, 0.6514, 0.9595], ["N", 0.4115, 0.9482, 0.9564], ["O", 0.131, 0.8122, 0.9164], ["Y", 0.7278, 0.3173, 0.8653], ["Y", 0.6381, 0.0552, 0.9356], ["O", 0.695, 0.9169, 0.9613], ["Y", 0.0661, 0.9726, 0.869], ["O", 0.3923, 0.372, 0.7051], ["Y", 0.9589, 0.6448, 0.8083], ["Y", 0.7525, 0.9915, 0.8686], ["Y", 0.4286, 0.1811, 0.7355], ["O", 0.0745, 0.5345, 0.7885], ["O", 0.2394, 0.797, 0.7312], ["Y", 0.5749, 0.6401, 0.8158], ["Y", 0.4468, 0.8268, 0.7374], ["O", 0.9602, 0.8404, 0.7144], ["Y", 0.2046, 0.6949, 0.6865], ["Nb", 0.9203, 0.3562, 0.6809], ["N", 0.3655, 0.2486, 0.9573], ["Y", 0.9264, 0.7412, 0.6742], ["N", 0.7484, 0.2841, 0.7056], ["Y", 0.2728, 0.6587, 0.8121], ["Y", 0.9393, 0.3912, 0.9339], ["O", 0.9551, 0.4639, 0.8457], ["Y", 0.6325, 0.4204, 0.9333], ["Y", 0.2161, 0.0615, 0.6747], ["O", 0.1174, 0.3248, 0.8253], ["O", 0.2439, 0.1172, 0.8425], ["Y", 0.448, 0.5146, 0.7419], ["N", 0.2799, 0.2641, 0.6453], ["O", 0.7876, 0.1741, 0.8432], ["O", 0.8273, 0.0204, 0.7254], ["O", 0.749, 0.5631, 0.6946], ["N", 0.5803, 0.7403, 0.77], ["N", 0.1364, 0.5282, 0.9043], ["Y", 0.3121, 0.4082, 0.935], ["O", 0.171, 0.8438, 0.6573], ["O", 0.4655, 0.8645, 0.6879], ["Y", 0.2444, 0.7162, 0.941], ["O", 0.3315, 0.6398, 0.6533], ["O", 0.5313, 0.534, 0.9584], ["O", 0.6291, 0.2899, 0.6471], ["O", 0.9763, 0.098, 0.873], ["Y", 0.1158, 0.8816, 0.7546], ["Y", 0.3452, 0.0136, 0.821], ["N", 0.0234, 0.9499, 0.9604], ["N", 0.0455, 0.2924, 0.697], ["O", 0.3121, 0.5869, 0.7134], ["O", 0.2069, 0.0769, 0.7222], ["O", 0.9596, 0.7491, 0.8535], ["N", 0.8408, 0.1832, 0.9101], ["O", 0.5867, 0.5651, 0.8978], ["O", 0.5769, 0.8751, 0.9007], ["O", 0.0564, 0.5723, 0.9643], ["O", 0.0461, 0.0302, 0.7742], ["Nb", 0.9601, 0.7952, 0.9357], ["O", 0.2723, 0.7575, 0.8563], ["Y", 0.3765, 0.6618, 0.8829], ["Y", 0.8725, 0.0404, 0.6769], ["Y", 0.5972, 0.1094, 0.6749], ["N", 0.439, 0.694, 0.7799], ["N", 0.6886, 0.5021, 0.8418], ["O", 0.4356, 0.4022, 0.8146], ["Y", 0.4254, 0.329, 0.862], ["Y", 0.5775, 0.3298, 0.7972], ["Y", 0.6265, 0.7347, 0.9317], ["N", 0.8794, 0.6901, 0.769], ["O", 0.4379, 0.1533, 0.6869], ["O", 0.4044, 0.613, 0.8409]]}, "structure_after_r2scan": {"lattice_angstrom": [[9.567, 5.524, 0.0], [-9.567, 5.524, 0.0], [0.0, 0.0, 45.912]], "sites_fractional": [["Ga", 0.0018, 0.4926, 0.6153], ["Ga", 0.1597, 0.8271, 0.615], ["Ga", 0.9959, 0.9898, 0.6126], ["Ga", 0.1721, 0.3123, 0.6112], ["Ga", 0.3264, 0.6549, 0.6118], ["Ga", 0.3267, 0.1803, 0.6117], ["Ga", 0.4992, 0.5024, 0.6121], ["Ga", 0.6708, 0.8348, 0.6114], ["Ga", 0.4971, 0.9977, 0.6036], ["Ga", 0.6631, 0.3249, 0.6103], ["Ga", 0.8291, 0.6577, 0.6114], ["Ga", 0.8327, 0.164, 0.6144], ["N", 0.1659, 0.6655, 0.5991], ["N", 0.3287, 0.0021, 0.6009], ["N", 0.1553, 0.1487, 0.5934], ["N", 0.3302, 0.493, 0.5972], ["N", 0.4949, 0.8268, 0.5981], ["N", 0.5006, 0.3369, 0.597], ["N", 0.6652, 0.6662, 0.597], ["N", 0.8327, 0.9997, 0.5975], ["N", 0.6672, 0.161, 0.5959], ["N", 0.8341, 0.4906, 0.5979], ["N", 0.9988, 0.8242, 0.597], ["N", 0.0049, 0.3273, 0.5994], ["Ga", 0.1655, 0.6663, 0.5559], ["Ga", 0.3293, 0.0003, 0.5551], ["Ga", 0.1643, 0.1647, 0.5531], ["Ga", 0.3328, 0.4984, 0.5548], ["Ga", 0.4997, 0.8302, 0.5543], ["Ga", 0.5002, 0.3346, 0.5548], ["Ga", 0.6667, 0.6663, 0.5547], ["Ga", 0.8346, 0.0013, 0.5554], ["Ga", 0.6696, 0.1681, 0.5537], ["Ga", 0.8345, 0.4995, 0.5553], ["Ga", 1.0, 0.833, 0.555], ["Ga", 0.0009, 0.3325, 0.5563], ["N", 0.0, 0.5, 0.5406], ["N", 0.1667, 0.8333, 0.5406], ["N", 0.0, 0.0, 0.5406], ["N", 0.1667, 0.3333, 0.5406], ["N", 0.3333, 0.6667, 0.5406], ["N", 0.3333, 0.1667, 0.5406], ["N", 0.5, 0.5, 0.5406], ["N", 0.6667, 0.8333, 0.5406], ["N", 0.5, 0.0, 0.5406], ["N", 0.6667, 0.3333, 0.5406], ["N", 0.8333, 0.6667, 0.5406], ["N", 0.8333, 0.1667, 0.5406], ["Ga", 0.0, 0.5, 0.498], ["Ga", 0.1667, 0.8333, 0.498], ["Ga", 0.0, 0.0, 0.498], ["Ga", 0.1667, 0.3333, 0.498], ["Ga", 0.3333, 0.6667, 0.498], ["Ga", 0.3333, 0.1667, 0.498], ["Ga", 0.5, 0.5, 0.498], ["Ga", 0.6667, 0.8333, 0.498], ["Ga", 0.5, 0.0, 0.498], ["Ga", 0.6667, 0.3333, 0.498], ["Ga", 0.8333, 0.6667, 0.498], ["Ga", 0.8333, 0.1667, 0.498], ["N", 0.1667, 0.6667, 0.484], ["N", 0.3333, 1.0, 0.484], ["N", 0.1667, 0.1667, 0.484], ["N", 0.3333, 0.5, 0.484], ["N", 0.5, 0.8333, 0.484], ["N", 0.5, 0.3333, 0.484], ["N", 0.6667, 0.6667, 0.484], ["N", 0.8333, 1.0, 0.484], ["N", 0.6667, 0.1667, 0.484], ["N", 0.8333, 0.5, 0.484], ["N", 0.0, 0.8333, 0.484], ["N", 1.0, 0.3333, 0.484], ["Ga", 0.1667, 0.6667, 0.4414], ["Ga", 0.3333, 1.0, 0.4414], ["Ga", 0.1667, 0.1667, 0.4414], ["Ga", 0.3333, 0.5, 0.4414], ["Ga", 0.5, 0.8333, 0.4414], ["Ga", 0.5, 0.3333, 0.4414], ["Ga", 0.6667, 0.6667, 0.4414], ["Ga", 0.8333, 1.0, 0.4414], ["Ga", 0.6667, 0.1667, 0.4414], ["Ga", 0.8333, 0.5, 0.4414], ["Ga", 0.0, 0.8333, 0.4414], ["Ga", 1.0, 0.3333, 0.4414], ["N", 0.0, 0.5, 0.4275], ["N", 0.1667, 0.8333, 0.4275], ["N", 0.0, 0.0, 0.4275], ["N", 0.1667, 0.3333, 0.4275], ["N", 0.3333, 0.6667, 0.4275], ["N", 0.3333, 0.1667, 0.4275], ["N", 0.5, 0.5, 0.4275], ["N", 0.6667, 0.8333, 0.4275], ["N", 0.5, 0.0, 0.4275], ["N", 0.6667, 0.3333, 0.4275], ["N", 0.8333, 0.6667, 0.4275], ["N", 0.8333, 0.1667, 0.4275], ["Ga", 0.0, 0.5, 0.3848], ["Ga", 0.1667, 0.8333, 0.3848], ["Ga", 0.0, 0.0, 0.3848], ["Ga", 0.1667, 0.3333, 0.3848], ["Ga", 0.3333, 0.6667, 0.3848], ["Ga", 0.3333, 0.1667, 0.3848], ["Ga", 0.5, 0.5, 0.3848], ["Ga", 0.6667, 0.8333, 0.3848], ["Ga", 0.5, 0.0, 0.3848], ["Ga", 0.6667, 0.3333, 0.3848], ["Ga", 0.8333, 0.6667, 0.3848], ["Ga", 0.8333, 0.1667, 0.3848], ["N", 0.1667, 0.6667, 0.3709], ["N", 0.3333, 1.0, 0.3709], ["N", 0.1667, 0.1667, 0.3709], ["N", 0.3333, 0.5, 0.3709], ["N", 0.5, 0.8333, 0.3709], ["N", 0.5, 0.3333, 0.3709], ["N", 0.6667, 0.6667, 0.3709], ["N", 0.8333, 1.0, 0.3709], ["N", 0.6667, 0.1667, 0.3709], ["N", 0.8333, 0.5, 0.3709], ["N", 0.0, 0.8333, 0.3709], ["N", 1.0, 0.3333, 0.3709], ["H", 0.3333, 1.0, 0.3487], ["H", 0.1667, 0.1667, 0.3487], ["H", 0.3333, 0.5, 0.3487], ["H", 0.5, 0.8333, 0.3487], ["H", 0.6667, 0.6667, 0.3487], ["H", 0.6667, 0.1667, 0.3487], ["H", 0.8333, 0.5, 0.3487], ["H", 0.0, 0.8333, 0.3487], ["H", 1.0, 0.3333, 0.3487], ["Ga", 0.0074, 0.5112, 0.0008], ["Ga", 0.1724, 0.8408, 0.0069], ["Ga", 0.007, 0.002, 0.9974], ["Ga", 0.1605, 0.3293, 0.9973], ["Ga", 0.3386, 0.6675, 0.0017], ["Ga", 0.3436, 0.1862, 0.9942], ["Ga", 0.5107, 0.5051, 0.9996], ["Ga", 0.6713, 0.8465, 0.0003], ["Ga", 0.4811, 0.9884, 0.9961], ["Ga", 0.6784, 0.3265, 0.9971], ["Ga", 0.8342, 0.6678, 0.9986], ["Ga", 0.8318, 0.1714, 0.0054], ["N", 0.1744, 0.6747, 0.0163], ["N", 0.3339, 0.0132, 0.0138], ["N", 0.1703, 0.1702, 0.0123], ["N", 0.3341, 0.4946, 0.0124], ["N", 0.5018, 0.8365, 0.0147], ["N", 0.5139, 0.3399, 0.0128], ["N", 0.6728, 0.6773, 0.0133], ["N", 0.8435, 0.0082, 0.0139], ["N", 0.6572, 0.1544, 0.0143], ["N", 0.8365, 0.5032, 0.0133], ["N", 1.0, 0.8329, 0.0139], ["N", 0.0014, 0.3389, 0.0138], ["Ga", 0.1676, 0.6669, 0.0582], ["Ga", 0.336, 0.0046, 0.0564], ["Ga", 0.1682, 0.1671, 0.0549], ["Ga", 0.3334, 0.4982, 0.056], ["Ga", 0.5006, 0.8348, 0.0567], ["Ga", 0.5017, 0.3334, 0.0552], ["Ga", 0.6673, 0.6679, 0.056], ["Ga", 0.8351, 0.0002, 0.0567], ["Ga", 0.6635, 0.1649, 0.0566], ["Ga", 0.8327, 0.5001, 0.0558], ["Ga", 0.9982, 0.833, 0.0568], ["Ga", 0.0018, 0.3348, 0.0569], ["N", 0.0, 0.5, 0.0705], ["N", 0.1667, 0.8333, 0.0705], ["N", 0.0, 0.0, 0.0705], ["N", 0.1667, 0.3333, 0.0705], ["N", 0.3333, 0.6667, 0.0705], ["N", 0.3333, 0.1667, 0.0705], ["N", 0.5, 0.5, 0.0705], ["N", 0.6667, 0.8333, 0.0705], ["N", 0.5, 0.0, 0.0705], ["N", 0.6667, 0.3333, 0.0705], ["N", 0.8333, 0.6667, 0.0705], ["N", 0.8333, 0.1667, 0.0705], ["Ga", 0.0, 0.5, 0.1131], ["Ga", 0.1667, 0.8333, 0.1131], ["Ga", 0.0, 0.0, 0.1131], ["Ga", 0.1667, 0.3333, 0.1131], ["Ga", 0.3333, 0.6667, 0.1131], ["Ga", 0.3333, 0.1667, 0.1131], ["Ga", 0.5, 0.5, 0.1131], ["Ga", 0.6667, 0.8333, 0.1131], ["Ga", 0.5, 0.0, 0.1131], ["Ga", 0.6667, 0.3333, 0.1131], ["Ga", 0.8333, 0.6667, 0.1131], ["Ga", 0.8333, 0.1667, 0.1131], ["N", 0.1667, 0.6667, 0.1271], ["N", 0.3333, 1.0, 0.1271], ["N", 0.1667, 0.1667, 0.1271], ["N", 0.3333, 0.5, 0.1271], ["N", 0.5, 0.8333, 0.1271], ["N", 0.5, 0.3333, 0.1271], ["N", 0.6667, 0.6667, 0.1271], ["N", 0.8333, 1.0, 0.1271], ["N", 0.6667, 0.1667, 0.1271], ["N", 0.8333, 0.5, 0.1271], ["N", 0.0, 0.8333, 0.1271], ["N", 1.0, 0.3333, 0.1271], ["Ga", 0.1667, 0.6667, 0.1697], ["Ga", 0.3333, 1.0, 0.1697], ["Ga", 0.1667, 0.1667, 0.1697], ["Ga", 0.3333, 0.5, 0.1697], ["Ga", 0.5, 0.8333, 0.1697], ["Ga", 0.5, 0.3333, 0.1697], ["Ga", 0.6667, 0.6667, 0.1697], ["Ga", 0.8333, 1.0, 0.1697], ["Ga", 0.6667, 0.1667, 0.1697], ["Ga", 0.8333, 0.5, 0.1697], ["Ga", 0.0, 0.8333, 0.1697], ["Ga", 1.0, 0.3333, 0.1697], ["N", 0.0, 0.5, 0.1836], ["N", 0.1667, 0.8333, 0.1836], ["N", 0.0, 0.0, 0.1836], ["N", 0.1667, 0.3333, 0.1836], ["N", 0.3333, 0.6667, 0.1836], ["N", 0.3333, 0.1667, 0.1836], ["N", 0.5, 0.5, 0.1836], ["N", 0.6667, 0.8333, 0.1836], ["N", 0.5, 0.0, 0.1836], ["N", 0.6667, 0.3333, 0.1836], ["N", 0.8333, 0.6667, 0.1836], ["N", 0.8333, 0.1667, 0.1836], ["Ga", 0.0, 0.5, 0.2263], ["Ga", 0.1667, 0.8333, 0.2263], ["Ga", 0.0, 0.0, 0.2263], ["Ga", 0.1667, 0.3333, 0.2263], ["Ga", 0.3333, 0.6667, 0.2263], ["Ga", 0.3333, 0.1667, 0.2263], ["Ga", 0.5, 0.5, 0.2263], ["Ga", 0.6667, 0.8333, 0.2263], ["Ga", 0.5, 0.0, 0.2263], ["Ga", 0.6667, 0.3333, 0.2263], ["Ga", 0.8333, 0.6667, 0.2263], ["Ga", 0.8333, 0.1667, 0.2263], ["N", 0.1667, 0.6667, 0.2402], ["N", 0.3333, 1.0, 0.2402], ["N", 0.1667, 0.1667, 0.2402], ["N", 0.3333, 0.5, 0.2402], ["N", 0.5, 0.8333, 0.2402], ["N", 0.5, 0.3333, 0.2402], ["N", 0.6667, 0.6667, 0.2402], ["N", 0.8333, 1.0, 0.2402], ["N", 0.6667, 0.1667, 0.2402], ["N", 0.8333, 0.5, 0.2402], ["N", 0.0, 0.8333, 0.2402], ["N", 1.0, 0.3333, 0.2402], ["H", 0.3333, 1.0, 0.2624], ["H", 0.1667, 0.1667, 0.2624], ["H", 0.3333, 0.5, 0.2624], ["H", 0.5, 0.8333, 0.2624], ["H", 0.6667, 0.6667, 0.2624], ["H", 0.6667, 0.1667, 0.2624], ["H", 0.8333, 0.5, 0.2624], ["H", 0.0, 0.8333, 0.2624], ["H", 1.0, 0.3333, 0.2624], ["O", 0.7619, 0.3263, 0.7792], ["Y", 0.2167, 0.205, 0.7982], ["Y", 0.0856, 0.6492, 0.8766], ["N", 0.7288, 0.2974, 0.9588], ["O", 0.632, 0.7767, 0.8525], ["N", 0.671, 0.8431, 0.6529], ["N", 0.3676, 0.1111, 0.7833], ["O", 0.1576, 0.7938, 0.8025], ["Y", 0.8081, 0.4874, 0.7371], ["Y", 0.0404, 0.1386, 0.9215], ["N", 0.8323, 0.4933, 0.8976], ["O", 0.9561, 0.2408, 0.7632], ["N", 0.0173, 0.4952, 0.6561], ["Y", 0.7635, 0.7878, 0.7449], ["Y", 0.1317, 0.3692, 0.8654], ["Y", 0.3351, 0.0588, 0.9276], ["O", 0.2335, 0.323, 0.757], ["Y", 0.2572, 0.3999, 0.6763], ["O", 0.5665, 0.3909, 0.7515], ["O", 0.5211, 0.1843, 0.8401], ["N", 0.9917, 0.9634, 0.6528], ["Y", 0.7416, 0.1549, 0.7464], ["O", 0.0055, 0.5136, 0.7144], ["N", 0.8104, 0.169, 0.6555], ["Y", 0.9317, 0.3084, 0.8065], ["O", 0.2617, 0.31, 0.8937], ["O", 0.4282, 0.6564, 0.9241], ["O", 0.5209, 0.2211, 0.9004], ["Y", 0.0391, 0.1197, 0.7381], ["O", 0.1366, 0.0076, 0.9056], ["Nb", 0.5207, 0.7157, 0.6737], ["O", 0.5237, 0.0321, 0.7342], ["Y", 0.5681, 0.3947, 0.6773], ["N", 0.8528, 0.8113, 0.9024], ["O", 0.1322, 0.3172, 0.9567], ["O", 0.5098, 0.5388, 0.6533], ["Y", 0.1157, 0.4481, 0.7443], ["Nb", 0.7661, 0.5944, 0.8758], ["O", 0.5866, 0.6951, 0.7102], ["O", 0.8349, 0.6766, 0.9574], ["N", 0.417, 0.9439, 0.9567], ["O", 0.1303, 0.7837, 0.921], ["Y", 0.708, 0.2834, 0.8675], ["Y", 0.652, 0.0534, 0.9375], ["O", 0.6834, 0.8941, 0.9613], ["Y", 0.0462, 0.9542, 0.8638], ["O", 0.3892, 0.3582, 0.7043], ["Y", 0.9354, 0.6191, 0.8075], ["Y", 0.7684, 0.0089, 0.8704], ["Y", 0.4171, 0.1674, 0.7351], ["O", 0.0568, 0.5189, 0.7835], ["O", 0.2301, 0.783, 0.7307], ["Y", 0.5306, 0.6172, 0.8181], ["Y", 0.4357, 0.8073, 0.7372], ["O", 0.9312, 0.8808, 0.7098], ["Y", 0.1945, 0.6764, 0.6864], ["Nb", 0.916, 0.334, 0.6818], ["N", 0.3739, 0.2363, 0.9541], ["Y", 0.9204, 0.7465, 0.6746], ["N", 0.7462, 0.2761, 0.7074], ["Y", 0.239, 0.6344, 0.8118], ["Y", 0.9408, 0.3963, 0.9305], ["O", 0.0251, 0.495, 0.8411], ["Y", 0.6137, 0.3876, 0.9351], ["Y", 0.2074, 0.0572, 0.6756], ["O", 0.1119, 0.3003, 0.821], ["O", 0.2402, 0.0979, 0.8425], ["Y", 0.4366, 0.4933, 0.7424], ["N", 0.2698, 0.255, 0.6446], ["O", 0.7851, 0.1731, 0.8421], ["O", 0.7902, 0.9971, 0.7294], ["O", 0.7565, 0.566, 0.6978], ["N", 0.5563, 0.708, 0.771], ["N", 0.153, 0.5294, 0.9032], ["Y", 0.3344, 0.4274, 0.9335], ["O", 0.1548, 0.8275, 0.6578], ["O", 0.4553, 0.8442, 0.6874], ["Y", 0.2579, 0.7002, 0.9406], ["O", 0.3279, 0.627, 0.6526], ["O", 0.5398, 0.5291, 0.9595], ["O", 0.6226, 0.2785, 0.648], ["O", 0.9943, 0.1088, 0.8714], ["Y", 0.1193, 0.8695, 0.7586], ["Y", 0.3402, 0.9888, 0.8232], ["N", 0.0145, 0.9757, 0.9571], ["N", 0.0378, 0.2664, 0.698], ["O", 0.3022, 0.5685, 0.7135], ["O", 0.1973, 0.0556, 0.7234], ["O", 0.9483, 0.7258, 0.8529], ["N", 0.8557, 0.1798, 0.9119], ["O", 0.5884, 0.5271, 0.8993], ["O", 0.5863, 0.9258, 0.8988], ["O", 0.0653, 0.5556, 0.9635], ["O", 0.0433, 0.0128, 0.7769], ["Nb", 0.9799, 0.8248, 0.9321], ["O", 0.2966, 0.7903, 0.854], ["Y", 0.4332, 0.7258, 0.8773], ["Y", 0.8602, 0.0143, 0.6794], ["Y", 0.5873, 0.0937, 0.68], ["N", 0.4168, 0.6728, 0.7818], ["N", 0.6975, 0.4778, 0.8424], ["O", 0.429, 0.3826, 0.8174], ["Y", 0.4198, 0.2979, 0.8627], ["Y", 0.5688, 0.3111, 0.7978], ["Y", 0.6493, 0.7234, 0.9323], ["N", 0.8846, 0.6836, 0.7658], ["O", 0.4286, 0.1441, 0.6861], ["O", 0.3372, 0.5549, 0.8455]]}, "definitions": "The barrier for holes is the channel's valence edge less the insulator's, and that for electrons is the insulator's conduction edge less the channel's. By our own rule, the glass's valence edge passes over one filled level for every 20 anions, which in oxides usually puts it 0.2 to 0.7 eV under the highest, and with nitrogen can put it further. Its conduction edge passes over up to as many empty levels that are spread over fewer than ten atoms.", "run_times": ["r²SCAN and HSE06 on the channel's crystal (4 atoms): 11 s on 16 vCPUs (Intel Xeon).", "melt, quench and vibrations of the glass with PET-MAD, 6 runs (98 atoms): 1,819 to 2,368 s each on 4 vCPUs (AMD EPYC).", "r²SCAN relaxation of the glass in the DFT code, 6 runs (98 atoms): 148 to 951 s each on 16 vCPUs (Intel Xeon).", "levels of the glass in the DFT code, once with HSE06 and twice with dielectric-dependent PBE0, 6 runs (98 atoms): 269 to 568 s each on 16 vCPUs (Intel Xeon).", "melt and quench of the insulator on the channel with PET-MAD, 10 runs (276 atoms): 1,050 to 1,590 s each on 16 vCPUs (AMD EPYC).", "r²SCAN relaxation of the stack in the DFT code, 10 runs (366 atoms): 357 to 1,504 s each on 16 vCPUs (AMD EPYC, Intel Xeon)."]}